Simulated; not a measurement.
{"formula": "La3Pt4Si4", "space_group": "Immm", "property": "orbital make-up of the electronic states", "method": {"name": "r²SCAN, with Löwdin's projections of the states", "program": "our DFT code", "known_error": "In our tests on 61 crystals, our DFT code and VASP agreed within 0.05 eV on a centre and 1 point on a share nine times in ten, but another choice of orbitals often changes a share by 10 to 60% of itself, and typically moves a centre by 0.1 eV, or by 0.3 for an early metal's d and 0.7 for a metal's p."}, "notes": ["Our DFT code projects the states on free atoms' orbitals, made orthogonal by Löwdin's method, and our own script averages over energy, so counts and shares are approximate.", "A shell's centre is the mean energy of the middle 80% of its filled states, over all its element's atoms, and its marks are the means around their 10% and 90% points. Its count includes its share of the bonds, so a formally empty shell has one too.", "Energies are from the Fermi level, and states are counted down to −12 eV, or −17 for La 5d and Si 3p. A shell may have gaps between its marks, so its centre is a mean and needn't be a level. Weight in a distant band can pull a mark far out, and the centre too.", "Densities of states are of both spins, and are converged to about 5%, except beside narrow peaks and in dips. Those at the Fermi level are averaged over about 0.1 eV, so beside a steep edge they take in its tail.", "The rest of the states lies in shells that aren't named, such as most elements' outer s, or in no orbital, as between the atoms. Most metals' empty p shells aren't projected on, so their neighbours' counts and shares take in part of that weight.", "The d shell of La is wide enough to take in part of the neighbours' states, so its weight in the filled states and at the Fermi level can be too high.", "The f shell of La is empty in the free atom, so its count is mixed in from other states, and its weight in the filled states and at the Fermi level depends much on the projection.", "These states are calculated without spin–orbit coupling, which would split Pt 5d."], "values": {"filled_shells": {"La 5d": {"electrons_per_atom": 2.1, "centre_eV": -2.74, "lower_mark_eV": -7.6, "upper_mark_eV": -0.3}, "La 4f": {"electrons_per_atom": 0.2, "centre_eV": -2.12, "lower_mark_eV": -5.3, "upper_mark_eV": -0.2}, "Pt 5d": {"electrons_per_atom": 8.9, "centre_eV": -3.92, "lower_mark_eV": -5.8, "upper_mark_eV": -2.1}, "Si 3p": {"electrons_per_atom": 2.9, "centre_eV": -3.38, "lower_mark_eV": -6.5, "upper_mark_eV": -0.5}}, "states_at_the_fermi_level_per_eV_per_atom": 0.59, "mean_states_per_eV_per_atom_in_ranges_from_the_fermi_level": {"−1.5 to 0 eV": 0.57, "−0.3 to 0 eV": 0.71, "0 to 0.3 eV": 0.56, "0 to 1.5 eV": 0.45}, "shares_at_the_fermi_level_percent": {"La 5d": 36, "Si 3p": 27, "Pt 5d": 21, "La 4f": 4, "the rest": 12}, "states_at_the_fermi_level_per_eV_per_atom_of_its_element": {"La 5d": 0.79, "La 4f": 0.083, "Pt 5d": 0.34, "Si 3p": 0.44}}, "structure": {"cell": {"a": 4.269, "b": 4.318, "c": 24.384}, "sites": [["La", "2a", 0, 0, 0], ["La", "4j", 0.5, 0, 0.1464], ["Pt", "4i", 0, 0, 0.2467], ["Pt", "4j", 0.5, 0, 0.4016], ["Si", "4i", 0, 0, 0.4503], ["Si", "4j", 0.5, 0, 0.3021]], "relaxed_in": "r²SCAN", "starting_structure": "a calculated one from the Alexandria database"}, "ground_state": {"method": "r²SCAN", "program": "our DFT code", "energy_above_hull_meV_per_atom": 21, "magnetic_order": "none"}, "notes_on_the_results": {"notes": ["Within 1.5 eV of the Fermi level the density of states, per eV and atom and averaged over about 0.1 eV, is highest (0.74) at −0.20 eV. Within 1.5 eV of the Fermi level it is lowest (0.30) at +1.20 eV."]}, "run_times": {"this_property": ["Our DFT code, r²SCAN single point with density of states (11 atoms, 9×9×9 k-mesh, 16×16×16 k-mesh for the density of states): 57 s on 16 vCPUs (AMD EPYC)."]}}